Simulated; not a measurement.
{"formula": "SrRh2Sn4", "space_group": "Pnma", "property": "relaxed structure and formation energy", "method": {"name": "r²SCAN", "program": "dft", "known_error": "On alloys and other crystals with few anions or none in our tests, it missed measured formation enthalpies by 0.05 eV per atom and volumes by 1.5% on average. Its competing phases and elements may have used any of our builds. Put on one zero, their energies agreed within 0.13 meV per atom in nine of ten, but about one magnetic run in fifty ended in another state."}, "notes": ["A learned potential took the relaxation's first steps, and DFT finished it. No distortion of lower symmetry was looked for, except any that an order of spins or orbitals brings, so the crystal may be unstable against one.", "The values with spin–orbit coupling rest on a further run, with no atom moved. All the others leave it out.", "The hull is built from a list of measured and predicted phases of these elements, in the same method. Most of those were relaxed by a learned potential and then loosely by DFT, which in a few left the potential's cell as it was.", "In our tests the cohesive energies of 22 transition metals missed by 0.4 eV per atom on average, and a compound carries its elements' errors in proportion.", "The states at the Fermi level are averaged over about 0.1 eV.", "A label such as Rh1 counts that element's sites, in the structure's order.", "The formation energy is relative to fcc Sr (ferromagnetic in r²SCAN, unlike the real metal; the moments lower that metal by about 8 meV per Sr atom), fcc Rh and grey Sn.", "Our list of phases has no other structure of this formula, so none was compared.", "r²SCAN puts grey tin, the reference for Sn, about 0.1 eV per atom too far below white tin, the metal (against the real difference in Mehl et al., arXiv:2010.07168). So a metal's formation energy can be about 0.1 eV too high for each Sn atom, as our fit to measured intermetallics also finds, with a wide scatter. That changes its energy above the hull only where elemental Sn is a competing phase."], "values": {"formation_energy_eV_per_atom": -0.571, "energy_above_hull_meV_per_atom": 25, "cohesive_energy_eV_per_atom": 4.25, "band_gap_eV": 0.0, "states_at_fermi_level_per_eV_per_atom": 0.31, "unenhanced_sommerfeld_coefficient_mJ_per_K2_per_mol_of_atoms": 0.73, "density_g_per_cm3": 8.35, "volume_Å3_per_atom": 21.82, "magnetic_order": "none", "formation_energy_with_spin_orbit_eV_per_atom": -0.568, "band_gap_with_spin_orbit_eV": 0.0, "states_at_fermi_level_with_spin_orbit_per_eV_per_atom": 0.31, "dimensions_of_bonding": 3, "is_polar": false, "nearest_neighbours_Å": {"Rh–Sn": 2.71, "Sr–Sn": 3.2}, "neighbours": {"Sr": "10 Sn at 3.20 to 3.73 Å and 4 Rh (2 at 3.52 and 2 at 3.53 Å) [1 more Sn at 4.04 Å]", "Rh1 and Rh2": "7 Sn at 2.71 to 2.88 Å and 2 Sr at 3.52 to 3.53 Å", "Sn1": "4 Rh (1 at 2.71, 1 at 2.73 and 2 at 2.84 Å), 9 Sn at 3.12 to 3.72 Å and 1 Sr at 3.73 Å [1 more Sr at 4.04 Å]", "Sn2": "3 Rh (2 at 2.72 and 1 at 2.74 Å), 4 Sn (1 at 3.01, 1 at 3.25 and 2 at 3.28 Å) and 3 Sr (2 at 3.20 and 1 at 3.42 Å)", "Sn3": "4 Rh (3 at 2.77 and 1 at 2.88 Å), 5 Sn (1 at 3.01, 2 at 3.28 and 2 at 3.35 Å) and 3 Sr (2 at 3.24 and 1 at 3.57 Å)", "Sn4": "3 Rh (2 at 2.72 and 1 at 2.82 Å), 4 Sn (1 at 3.12, 2 at 3.18 and 1 at 3.25 Å) and 3 Sr (2 at 3.22 and 1 at 3.38 Å)"}, "lowest_mixture_of_other_formulas": [{"formula": "SrRh4Sn6", "space_group": "I-42m", "share_of_atoms": 0.786, "formation_energy_eV_per_atom": -0.594, "structure_is_from": "OQMD"}, {"formula": "SrSn2", "space_group": "P6_3mc", "share_of_atoms": 0.214, "formation_energy_eV_per_atom": -0.604, "structure_is_by_analogy": true}], "energy_above_that_mixture_meV_per_atom": 25}, "structure": {"cell": {"a": 18.706, "b": 4.509, "c": 7.245}, "sites": [["Sr", "4c", 0.1424, 0.25, 0.0032], ["Rh", "4c", 0.2131, 0.25, 0.5157], ["Rh", "4c", 0.4646, 0.25, 0.7563], ["Sn", "4c", 0.0678, 0.25, 0.4804], ["Sn", "4c", 0.3048, 0.25, 0.2215], ["Sn", "4c", 0.3178, 0.25, 0.8072], ["Sn", "4c", 0.469, 0.25, 0.3672]], "relaxed_in": "r²SCAN", "before_relaxation": {"source": "a calculated one from the Alexandria database", "space_group": "Pnma", "cell": {"a": 18.902, "b": 4.536, "c": 7.272}, "sites": [["Sr", "4c", 0.1418, 0.25, 0.0092], ["Rh", "4c", 0.2142, 0.25, 0.5228], ["Rh", "4c", 0.4641, 0.25, 0.7578], ["Sn", "4c", 0.0693, 0.25, 0.4844], ["Sn", "4c", 0.3052, 0.25, 0.2282], ["Sn", "4c", 0.3174, 0.25, 0.8105], ["Sn", "4c", 0.4687, 0.25, 0.3652]]}}, "notes_on_the_results": {"notes": ["No moments survive from a start with parallel spins."]}, "run_times": {"relaxation_and_ground_state": ["The learned potential PET-MAD, first guess at the structure, which DFT may not use (28 atoms): 9 s on 4 vCPUs (Intel Xeon).", "r²SCAN single point (28 atoms, 16 k-points, spin-polarised): 75 s on 4 vCPUs (Intel Xeon).", "r²SCAN single point, 3 runs (28 atoms): from 15 s (56 k-points, light settings) to 38 s (140 k-points) on 16 vCPUs (Intel Xeon), summing to 72 s.", "r²SCAN relaxation (28 atoms, 80 k-points, 6 steps): 69 s on 16 vCPUs (Intel Xeon).", "r²SCAN single point with band energies (28 atoms, 84 k-points, bands at 108 k-points): 82 s on 16 vCPUs (Intel Xeon).", "r²SCAN single point with density of states (28 atoms, 30 k-points, 240-point k-mesh for the density of states): 49 s on 16 vCPUs (Intel Xeon).", "r²SCAN+SOC single point with density of states (28 atoms, 30 k-points, 240-point k-mesh for the density of states): 2.4 min on 16 vCPUs (Intel Xeon).", "Together these used 1.9 vCPU-hours."]}}